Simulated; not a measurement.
{"formula": "AgSnSi2Te6", "space_group": "C2/c", "property": "relaxed structure and formation energy", "method": {"name": "r²SCAN+rVV10", "program": "dft"}, "notes": ["The values with spin–orbit coupling rest on a further run, with no atom moved. All the others leave it out.", "The hull is built from a list of measured and predicted phases of these elements, in the same method. Most of those were relaxed by a learned potential and then loosely by DFT, which in a few left the potential's cell as it was.", "In our tests the cohesive energies of 22 transition metals missed by 0.4 eV per atom on average, and a compound carries its elements' errors in proportion.", "The states at the Fermi level are averaged over about 0.1 eV.", "A label such as Te1 counts that element's sites, in the structure's order.", "The formation energy is relative to fcc Ag, grey Sn, diamond Si and trigonal Te.", "Our list of phases has no other structure of this formula, so none was compared."], "values": {"formation_energy_eV_per_atom": -0.031, "energy_above_hull_meV_per_atom": 103, "cohesive_energy_eV_per_atom": 3.16, "band_gap_eV": 0.0, "states_at_fermi_level_per_eV_per_atom": 0.43, "unenhanced_sommerfeld_coefficient_mJ_per_K2_per_mol_of_atoms": 1.01, "density_g_per_cm3": 5.56, "volume_Å3_per_atom": 31.29, "magnetic_order": "none", "formation_energy_with_spin_orbit_eV_per_atom": -0.025, "band_gap_with_spin_orbit_eV": 0.0, "states_at_fermi_level_with_spin_orbit_per_eV_per_atom": 0.41, "dimensions_of_bonding": 3, "is_polar": false, "nearest_neighbours_Å": {"Si–Te": 2.51, "Ag–Te": 2.74, "Sn–Te": 3.06}, "neighbours": {"Ag": "6 Te (2 at 2.74 and 4 at 3.22 Å, the nearest two 168° apart) [AgTe₆ octahedron, uneven bonds, angles 72 to 112°]", "Sn": "6 Te (2 at 3.06, 2 at 3.07 and 2 at 3.18 Å) [SnTe₆ octahedron, angles 73 to 115°]", "Si": "4 Te (1 at 2.51, 2 at 2.53 and 1 at 2.55 Å) [SiTe₄ tetrahedron, angles 101 to 117°]", "Te1": "1 Si at 2.51 Å, 2 Sn at 3.06 and 3.18 Å and 1 Ag at 3.22 Å", "Te2": "2 Si at 2.53 and 2.55 Å (107° apart) and 1 Ag at 3.22 Å", "Te3": "1 Si at 2.53 Å, 1 Ag at 2.74 Å (Si–Te–Ag 112°) and 1 Sn at 3.07 Å"}, "lowest_mixture_of_other_formulas": [{"formula": "SnSiTe3", "space_group": "P-31m", "share_of_atoms": 0.5, "formation_energy_eV_per_atom": -0.191, "structure_is_from": "OQMD"}, {"formula": "SiTe2", "space_group": "P2_1/c", "share_of_atoms": 0.263, "formation_energy_eV_per_atom": -0.082, "structure_is_by_analogy": true}, {"formula": "Ag8SiTe6", "space_group": "Pmn2_1", "share_of_atoms": 0.188, "formation_energy_eV_per_atom": -0.085, "structure_is_from": "Alexandria"}, {"formula": "Te", "share_of_atoms": 0.05}], "energy_above_that_mixture_meV_per_atom": 103}, "structure": {"cell": {"a": 14.058, "b": 12.833, "c": 7.242, "beta": 106.69}, "sites": [["Ag", "4e", 0, 0.2226, 0.25], ["Sn", "4e", 0, 0.6257, 0.25], ["Si", "8f", 0.1986, 0.0724, 0.7559], ["Te", "8f", 0.1153, 0.4265, 0.1671], ["Te", "8f", 0.1276, 0.082, 0.0398], ["Te", "8f", 0.1443, 0.2458, 0.5938]], "relaxed_in": "r²SCAN+rVV10", "before_relaxation": {"source": "a calculated one from the Alexandria database", "space_group": "C2/c", "cell": {"a": 14.196, "b": 13.267, "c": 7.282, "beta": 106.62}, "sites": [["Ag", "4e", 0, 0.2243, 0.25], ["Sn", "4e", 0, 0.6245, 0.25], ["Si", "8f", 0.1998, 0.0729, 0.7482], ["Te", "8f", 0.1136, 0.4261, 0.1746], ["Te", "8f", 0.1286, 0.0783, 0.0331], ["Te", "8f", 0.1436, 0.2439, 0.5922]]}}, "notes_on_the_results": {"notes": ["DFT reaches this structure both by itself and after a learned potential has taken the relaxation's first steps. No distortion of lower symmetry was looked for, except any that an order of spins or orbitals brings, so the crystal may be unstable against one.", "Through its 6 Te, Ag shares edges with 3 Sn, and corners with 8 Si. Through its 6 Te, Sn shares edges with 3 Ag and 2 Sn, and corners with 6 Si. Through its 4 Te, Si shares corners with 4 Ag, 3 Sn and 2 Si (Si–Te–Si 107°).", "No lower state came from starting with parallel spins."], "on_the_method": {"known_error": "On compounds with a large volume per atom in our tests, it missed measured formation enthalpies by 0.06 eV per atom and volumes by 1.7% on average. Its competing phases and elements may have used any of our builds. Put on one zero, their energies agreed within 0.13 meV per atom in nine of ten, but about one magnetic run in fifty ended in another state."}}, "run_times": {"relaxation_and_ground_state": ["The learned potential PET-MAD, first guess at the structure, which DFT may not use (20 atoms): 12 s on 4 vCPUs (Intel Xeon).", "r²SCAN+rVV10 single point, 6 runs (20 atoms): from 8 s (18 k-points, spin-polarised) to 55 s (60 k-points, spin-polarised, light settings) on 16 vCPUs, summing to 1.8 min.", "r²SCAN+rVV10 relaxation, 2 runs (20 atoms): 12 s (24 k-points, 7 steps) and 49 s (75 k-points, 9 steps) on 16 vCPUs (AMD EPYC).", "r²SCAN+rVV10 single point with band energies (20 atoms, 75 k-points, bands at 117 k-points): 31 s on 16 vCPUs (AMD EPYC).", "r²SCAN+rVV10 single point with density of states (20 atoms, 36 k-points, 288-point k-mesh for the density of states): 16 s on 16 vCPUs (AMD EPYC).", "r²SCAN+rVV10+SOC single point with density of states (20 atoms, 36 k-points, 288-point k-mesh for the density of states): 67 s on 16 vCPUs (AMD EPYC).", "Together these used 76 vCPU-minutes."]}}